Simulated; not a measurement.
{"film": "amorphous In–Ga–Zn oxide (In:Ga:Zn = 4:2:3)", "defect": "one H in an oxygen vacancy", "method": "Plane-wave PAW DFT in VASP 6.6.1, with the potentials In_d, Ga_d_GW, Zn, O and H, at 450 eV, in a periodic amorphous cell of about 72 metal atoms, made self-consistent at the one k-point (¼, ¼, ¼). Each run begins with a rough one in PBEsol, which in a charged cell gives a BRMIX warning, as it starts from neutral atoms. Every run is a single point at a structure that r²SCAN relaxed in our DFT code, in a cell that a learned potential had quenched. A defect's structure is a minimum from a search about one site. It needn't be the lowest there, nor its charge the stable one. The cell has one defect for about 100 O, and a uniform background cancels any charge. Its O are matched to the perfect film's by the least movement, which also names any vacant site, and a distance from the defect is from the nearest of that site and its H. r²SCAN and LAK are meta-GGAs, and HSE06 is a screened hybrid. A quadrupole coupling, as NMR sees it, is C_Q = eQV_zz/h, where V_zz is the largest principal value in size of the electric field gradient at the nucleus, with the atoms at rest and no spin. η is that tensor's asymmetry, from 0 to 1, and near 1 the sign of C_Q means little. Q is 2.85783 for ²H, −25.58 for ¹⁷O, 772 for ¹¹⁵In, 107 for ⁷¹Ga and 122 for ⁶⁷Zn, in mb (Pyykkö, Mol. Phys. 116, 1328, 2018), the last good to 8%. The cores are frozen, so their polarisation is left out. The atoms described are any H, any hydroxyl's O, the nearest metal to any H on metal and, where electrons are trapped, the nearby metal or pair of metals whose spheres gain most s electrons in r²SCAN. Beside an H, those must also match the metals that hold the electrons in our DFT code. If that leaves no O or no metal, the most changed one is added, which is that within 4 Å whose 1s level the defect moves most, up or down. In, Ga and Zn count as bonded to O within 2.65, 2.35 and 2.5 Å, and to H within 2.45, 2.2 and 2.25, and H to O within 1.3.", "film's_making": "The film is modelled by 6 cubic, periodic and stoichiometric cells of 168 atoms, with no surface and no hydrogen of their own. A learned potential cooled each from a melt, at 10 K/ps from 1,900 to 700 K, at no pressure. 2 more of this film's cells were dropped for beginning to crystallise. r²SCAN relaxed the cells to zero pressure, though a cube keeps a shear stress of about 1 GPa, and aged them: it put a vacancy (neutral, and +2) or a proton at each O, or a hydride beside each metal atom, relaxed, undid that and relaxed again, and kept any form that was over 0.04 eV lower with no O–O or metal–metal bond. A wider search can still find lower ones. A sputtered or ALD film isn't made so, and its structure may differ.", "known_errors": "Against PySCF's r²SCAN with all electrons in 11 small molecules, the gradients at In, Ga and Zn were on average 10 to 12% too small with the usual potentials, and 2 to 4% with semicore ones, which free the next s and p shells. With either they were about 4% too small at O, and 3% too large at H. In four cells of amorphous InGaZnO₄, semicore potentials raised In's by 10%, Ga's by 9% and Zn's by 4%. No value here is corrected for that. In five defects' cells with the usual potentials, a cutoff of 600 eV or four k-points moved an element's in r²SCAN by under 1% on average. No larger cell was tried, and no second code has repeated a film.", "lab_check": "Against seven measured couplings of Zn, Ga and O in crystalline oxides and hydroxides, r²SCAN's median miss was 20%, which misses our bar of 15%, LAK's 20% and HSE06's 18%. r²SCAN's were 20 to 26% too small at three Ga, 43% at the one Zn, and up to 17% too large at three O. With semicore potentials, which we tried afterwards, its median miss was 18%. We found none at In or H, or in a film.", "series": "Quadrupole couplings: single H atoms in oxygen vacancies in amorphous In–Ga–Zn oxide (In:Ga:Zn = 4:2:3)", "cell": {"name": "cell 6, site 86", "atoms_with_no_defect": "In32 Ga16 Zn24 O96", "side_Å": 13.03, "film's_density_g/cm³": 6.04}, "charge": "+1", "hydrogen_is": "H on metal", "metals_about_the_vacant_site_in_the_perfect_film": "InGaZn", "atoms_within_4_Å_of_the_defect_or_described_below,_by_their_numbers_in_this_cell,_xyz_in_Å": "the vacant site: 0.09 0.31 0.41; H 167: 0.00 0.00 0.00; Ga 47: -1.10 -1.10 -0.18; Zn 53: -0.78 1.99 -0.97; In 9: 0.89 0.65 2.81; O 157: -1.84 2.32 0.67; O 85: -1.20 0.15 2.89; O 126: -0.92 -2.64 0.85; O 76: -2.73 -0.78 0.79; O 144: -1.74 -1.59 -1.81; O 159: 0.34 1.50 -2.55; Zn 62: 1.90 2.70 0.75; O 146: 1.77 -1.34 2.44; O 100: 2.78 1.12 1.93; O 141: -2.39 1.29 -1.75; O 120: 3.04 -1.06 -0.25; O 123: 0.77 2.81 2.34; O 137: 0.61 3.40 -0.58; In 25: -3.02 1.06 1.73; Zn 58: -1.79 -1.77 2.52; Ga 37: 3.30 -0.71 1.55; Zn 61: -0.94 3.60 1.69; O 81: 3.09 2.22 -0.68; Zn 64: 3.50 0.41 -1.35; In 18: 0.83 -3.28 1.86; Zn 63: -2.68 -0.22 -2.91", "nuclei": [{"nucleus": "²H of atom 167", "is": "an H on metal", "neighbours_(and_how_many_O_each_metal_has)": "Ga at 1.56 Å (3 O); nearest O at 2.92 and 2.95 Å", "C_Q_MHz": {"r²SCAN": 0.075, "LAK": 0.078, "HSE06": 0.075}, "η": {"r²SCAN": 0.09, "LAK": 0.09, "HSE06": 0.1}}, {"nucleus": "¹⁷O of atom 76", "is": "the most changed O within 4 Å", "neighbours_(and_how_many_O_each_metal_has)": "Ga at 1.93 Å (3 O), In at 2.07 Å (4 O), In at 2.09 Å (5 O), Zn at 2.21 Å (5 O)", "from_the_defect_Å": 2.95, "in_the_perfect_film": "Ga at 1.92 Å (4 O), In at 2.03 Å (4 O), In at 2.11 Å (5 O), Zn at 2.38 Å (5 O)", "moved_from_there_Å": 0.14, "in_the_perfect_film_in_r²SCAN": {"C_Q_MHz": 4.3, "η": 0.15}, "C_Q_MHz": {"r²SCAN": 3.45, "LAK": 3.27, "HSE06": 3.62}, "η": {"r²SCAN": 0.41, "LAK": 0.34, "HSE06": 0.45}}, {"nucleus": "⁷¹Ga of atom 47", "is": "the nearest metal to an H on metal", "neighbours": "O at 1.81, 1.87 and 1.93 Å; H at 1.56 Å; nearest metal Zn at 2.87 Å", "from_the_defect_Å": 1.56, "in_the_perfect_film": "O at 1.83, 1.83, 1.87 and 1.92 Å; nearest metal Zn at 2.92 Å", "moved_from_there_Å": 0.09, "in_the_perfect_film_in_r²SCAN": {"C_Q_MHz": 20.2, "η": 0.6}, "C_Q_MHz": {"r²SCAN": 26.6, "LAK": 26.5, "HSE06": 27.5}, "η": {"r²SCAN": 0.88, "LAK": 0.86, "HSE06": 0.87}}], "other_atoms_within_4_Å": {"columns": "the atom (and its neighbours), its distance from the defect in Å, C_Q in MHz in the perfect film in r²SCAN, the same here in r²SCAN, LAK and HSE06, and η here in r²SCAN", "rows": ["Zn 53 (4 O, was 5 O) 2.35 -16.7 49.1 50.2 49.5 0.09", "In 9 (5 O, was 6 O) 2.55 114 -172 -170 -183 0.91", "O 157 (InZn2, was InGaZn2) 2.80 3.83 3.68 3.36 3.86 0.63", "O 85 (In3Zn) 2.80 -1.25 -2.30 -2.19 -2.38 0.79", "O 126 (In2GaZn) 2.92 -2.00 -1.82 -1.78 1.90 0.97", "O 144 (InGaZn) 2.97 4.55 -3.29 -3.03 -3.52 0.75", "O 159 (InGaZn) 2.98 4.42 4.28 3.91 4.49 0.69", "Zn 62 (4 O) 3.03 51.8 51.4 52.3 51.6 0.35", "O 146 (In2Ga) 3.11 3.40 4.39 4.00 4.66 0.01", "O 100 (In2GaZn) 3.20 3.33 2.96 2.72 3.17 0.91", "O 141 (GaZn2) 3.23 3.58 4.41 4.05 4.58 0.47", "O 120 (Ga2Zn) 3.23 4.81 4.52 4.17 4.71 0.37", "O 123 (In2Zn2) 3.24 -2.49 -2.56 -2.43 -2.78 0.43", "O 137 (InZn3) 3.28 -1.16 -0.93 0.92 -0.93 0.88", "In 25 (5 O) 3.46 -142 -150 -150 -159 0.70", "Zn 58 (5 O) 3.50 -13.4 -8.6 -8.9 -9.2 0.61", "Ga 37 (5 O) 3.56 16.9 19.0 19.1 19.7 0.28", "Zn 61 (4 O) 3.68 24.7 28.2 28.7 28.7 0.38", "O 81 (InZn3) 3.72 -1.84 -2.10 -2.07 -2.08 0.93", "Zn 64 (4 O) 3.77 19.6 17.0 17.5 17.6 0.50", "In 18 (6 O) 3.86 110 104 103 111 0.97", "Zn 63 (5 O, was 4 O) 3.96 -12.9 18.9 19.2 19.1 0.37"]}, "run_times": ["r²SCAN ground state, with core levels and field gradients, in VASP, 2 runs (168 atoms): 496 to 768 s each on 16 vCPUs (AMD EPYC, Intel Xeon).", "LAK ground state, with core levels and field gradients, in VASP (168 atoms): 1,084 s on 16 vCPUs (AMD EPYC).", "HSE06 ground state, with core levels and field gradients, in VASP (168 atoms): 3,351 s on 16 vCPUs (AMD EPYC)."]}